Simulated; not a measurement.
{"formula": "BaTe", "space_group": "P6_3/mmc", "property": "point defect", "of": {"defect": "K on Ba's site"}, "method": {"name": "DD-RSH-CAM supercell at one k-point, with the atoms held where r²SCAN+rVV10 left them after a search in PBEsol, and corrected for its size", "program": "VASP 6.6.1, with our DFT code for the band gap and the permittivities, and pydefect 0.10.1 for the correction", "known_error": "Four deep acceptors' levels were 0.4 to 1.2 eV deeper than measured."}, "notes": ["Charges from +1 to −1 were calculated, in a supercell of 48 atoms whose images lie 9.6 Å apart. There, at one mean-value k-point, away from Γ, VASP relaxed ten defect structures with PBEsol, and then, with r²SCAN+rVV10, the best at each charge that the defect held. A relaxation stops, often at its first step in the second functional, once it is predicted to gain under 4 meV more in the first or 8 meV in the second, and that gain is counted. One that runs out of steps may have up to 50 meV left. The size correction (after Kumagai and Oba) uses a static permittivity of 9.3 to 13.2 by axis.", "VASP then ran DD-RSH-CAM on four of the defect's structures and on the perfect cell, with the atoms held. Those are the states that were stable in r²SCAN or might become so, and the hybrid hasn't tested any other charge. The valence-band top is the perfect cell's highest level, moved by r²SCAN's step from its k-point to the true top, and the gap of 2.4 eV is DD-RSH-CAM's by our DFT code. These values leave out spin–orbit coupling, which narrows the ground state's gap by 0.09 eV. DD-RSH-CAM's share of exact exchange falls from 100% at short range to 18% at long range, which is the inverse of the crystal's electronic permittivity, and is half way between at 0.4 Å.", "The exact exchange is cut off at 7.9 Å, the radius of a sphere of the supercell's volume, but the nearest images lie only 9.6 Å apart. A bond's or an ion's electrons spread over an Å or two, so they partly exchange with their own copies, which lowers the valence band, and can put a level in DD-RSH-CAM too high in the gap by perhaps 0.2 eV.", "The remaining notes are on the crystal's structure and ground state.", "The gap in r²SCAN+rVV10 is typically 20 to 30% too narrow, by our tests."], "caution": "Some of these results are doubtful; see the notes after them.", "values": {"stable_charges": null, "transition_levels": null}, "structure": {"cell": {"a": 4.803, "c": 8.586}, "sites": [["Ba", "2c", "1/3", "2/3", 0.25], ["Te", "2a", 0, 0, 0]], "relaxed_in": "r²SCAN+rVV10", "starting_structure": "a calculated one from the Alexandria database"}, "ground_state": {"method": "r²SCAN+rVV10", "program": "our DFT code", "energy_above_hull_meV_per_atom": 79, "magnetic_order": "none"}, "notes_on_the_results": {"notes": ["Its levels in DD-RSH-CAM aren't settled, since the exact exchange reaches too far for a supercell of this shape.", "Counting from the valence-band top, the study from r²SCAN+rVV10's energies, in HSE06's gap of 2.0 eV, has (0/−1) at 0.10 eV. That puts (0/−1) 1.91 eV below HSE06's conduction-band bottom. That study's energy at a charge of 0 isn't plain r²SCAN's, whose self-interaction tends to spread a carrier. The trapped hole's energy is taken from its orbital, as calculated in the same structure without that carrier.", "These further numbers aren't settled. By DD-RSH-CAM's own states, at +1, 0 and −1, the metastable (0/−1) lies 0.20 eV above the valence-band top, and (+1/−1) lies 0.27 eV above the valence-band top.", "The remaining notes are on the crystal's structure and ground state.", "The crystal lies 79 meV per atom above another structure of this formula, a measured one (COD 9008602) in space group Fm-3m."]}, "run_times": {"this_property": ["Our DFT code, r²SCAN DFPT permittivity and Born charges with their ground state (4 atoms, 144 k-points, 405-point k-mesh for the density and further k-points of its own for the field's response): 76 s on 4 vCPUs (Intel Xeon).", "Our DFT code, RPA@r²SCAN dielectric matrix at one q-point with its ground state (4 atoms, 4 k-points, 716 empty bands, 150 eV screening cutoff): 8 s on 16 vCPUs (Intel Xeon).", "Our DFT code, DD-RSH-CAM single point (4 atoms, 75 k-points): 21 s on 16 vCPUs (Intel Xeon).", "Our DFT code, DD-RSH-CAM's screened stand-in single point with band energies (4 atoms, 75 k-points, bands at 1 k-point): 12 s on 16 vCPUs (AMD EPYC).", "Our DFT code, r²SCAN single point, 2 runs (4 atoms): 4 s (75 k-points) and 5 s (320 k-points) on 4 vCPUs (AMD EPYC).", "Our DFT code, r²SCAN single point with band energies, 3 runs (4 atoms): from 5 s (75 k-points, bands at 19 k-points) to 7 s (144 k-points, bands at 4 k-points) on 4 vCPUs, summing to 19 s.", "Our DFT code, HSE06 single point with band energies (4 atoms, 75 k-points, bands at 1 k-point): 20 s on 16 vCPUs (Intel Xeon).", "Our DFT code, r²SCAN DFPT Γ-point phonons, permittivity and Born charges with their ground state (4 atoms, 144 k-points, 405-point k-mesh for the density and further k-points of its own for the field's response): 99 s on 4 vCPUs (Intel Xeon).", "pydefect, finite-size charge corrections, 16 runs: 2 to 7 s each on 4 vCPUs, summing to 54 s.", "Its runs, timed or not, include those on the perfect crystal, and the semilocal search for the defect's structures."]}}